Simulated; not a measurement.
{"formula": "Sr3Ni2O6", "space_group": "R-3c", "property": "a calculation that gave no result", "of": {"calculation": "a slab", "settings": {"faces": 3, "most_electrons": 3000, "hybrid_electrons": 1650, "states": true, "thickness": 12, "hybrid": true}, "face": "(0 1 -1 2)"}, "method": {"name": "a slab, for the crystal as relaxed in r²SCAN+U (U = 2.4 eV on Ni)", "program": "dft"}, "notes": ["Those differ slightly, which adds to the error of any difference between the runs, and can by itself fail a check.", "The remaining notes are on the crystal's structure and ground state.", "In our tests on oxides of divalent Mn or Ni, the gap in r²SCAN with a U was mostly too narrow, by up to 1.8 eV.", "r²SCAN+U can choose the wrong magnetic order, or give one to a crystal that really has none."], "caution": "The crystal's structure or ground state is in some doubt; see the notes after the results.", "structure": {"cell": {"a": 9.486, "c": 10.777}, "sites": [["Sr", "18e", 0.3662, 0, 0.25], ["Ni", "6a", 0, 0, 0.25], ["Ni", "6b", 0, 0, 0], ["O", "36f", 0.0251, 0.1691, 0.3917]], "relaxed_in": "r²SCAN+U (U = 2.4 eV on Ni)", "starting_structure": "a guess, made by putting other elements into another crystal's structure, and relaxing or resizing it with learned potentials"}, "ground_state": {"method": "r²SCAN+U", "program": "dft", "energy_above_hull_meV_per_atom": 0, "magnetic_order": "ferromagnetic", "kind_of_order_is_decided_in_this_method": false}, "notes_on_the_results": {"notes": ["The slab of (0 1 -1 2) gave no values. A run needed more time or memory than it was given.", "The remaining notes are on the crystal's structure and ground state.", "The magnetic order is undecided, since the lowest states are too close to rank with confidence.", "The gap depends on the order: in r²SCAN+U and on the same k-points, another state, with opposed spins and no net moment, has a gap that is 0.06 eV wider."]}, "run_times": {"this_calculation": ["The learned potential PET-OMat, first guess at the structure, which DFT may not use (22 atoms): 11 s on 4 vCPUs (AMD EPYC).", "The learned potential PET-OMat, screening and relaxations of candidate slabs, 4 runs: from 71 s (at most 96 atoms, 1 face) to 4.0 min (at most 96 atoms, 10 faces) on 16 vCPUs (AMD EPYC), summing to 8.7 min.", "r²SCAN+U single point, 10 runs (spin-polarised): from 32 s (44 atoms, 36 k-points) to 29 min (110 atoms, 12 k-points, cell with vacuum) on 16 vCPUs (AMD EPYC), summing to 59 min.", "r²SCAN+U single point, 3 runs (22 atoms, spin-polarised): from 22 s (4×4×4 k-mesh) to 35 s (72 k-points) on 4 vCPUs (AMD EPYC), summing to 88 s.", "r²SCAN+U single point, unfinished (110 atoms, 54 k-points, spin-polarised, cell with vacuum): 24 min on 32 vCPUs (AMD EPYC).", "r²SCAN+U single point (66 atoms, 16 k-points, spin-polarised, cell with vacuum): 33 min on 16 vCPUs (AMD EPYC).", "r²SCAN+U single point (66 atoms, 81 k-points, spin-polarised, cell with vacuum): 2.8 h on 32 vCPUs (AMD EPYC).", "r²SCAN+U relaxation in a fixed cell, 7 runs (spin-polarised): from 69 s (22 atoms, 72 k-points, 5 steps) to 14 min (132 atoms, 9 k-points, cell with vacuum, 7 steps) on 16 vCPUs (AMD EPYC), summing to 36 min.", "r²SCAN+U single point with band energies, 2 runs (12 k-points, spin-polarised, cell with vacuum): 12 min (110 atoms, bands at 17 k-points) and 17 min (132 atoms, bands at 14 k-points) on 16 vCPUs (AMD EPYC).", "r²SCAN+U single point with band energies (22 atoms, 32 k-points, bands at 1 k-point, spin-polarised): 13 s on 4 vCPUs (AMD EPYC).", "HSE06 single point (22 atoms, 32 k-points, spin-polarised): 51 s on 16 vCPUs (AMD EPYC).", "HSE06 single point, with its SCF unconverged (88 atoms, 4 k-points, spin-polarised, cell with vacuum): 26 min on 32 vCPUs (AMD EPYC).", "HSE06 single point, unfinished (88 atoms, 4 k-points, spin-polarised, cell with vacuum): 5.0 h on 32 vCPUs (AMD EPYC).", "HSE06 single point, unfinished (66 atoms, 4 k-points, spin-polarised, cell with vacuum): 10 h on 16 vCPUs (AMD EPYC).", "Together these used 481 vCPU-hours."]}}